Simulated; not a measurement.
{"formula": "Cs4Tc6Se13", "space_group": "C2/c", "property": "spin–orbit splittings at the band edges", "method": {"name": "r²SCAN with spin–orbit coupling", "program": "dft", "known_error": "In our tests on 11 semiconductors with no atom heavier than tellurium, r²SCAN's split-off energies were typically 5% under the measured ones (in Carrier and Wei, arXiv:cond-mat/0403409), while its gaps are usually too narrow, and its spin splittings have had only one test against measurement (Sakano et al., arXiv:1205.3005)."}, "notes": ["The bands, and so the gap, were made self-consistent with spin–orbit coupling, with no atom moved.", "The crystal has an inversion, which with time reversal keeps every level twofold, so no band's spins are split.", "Coordinates of k are in the reciprocal axes of the conventional cell."], "caution": "The crystal's structure or ground state is in some doubt; see the notes after the results.", "structure": {"cell": {"a": 10.307, "b": 17.821, "c": 14.144, "beta": 101}, "sites": [["Cs", "8f", 0.1998, 0.019, 0.2709], ["Cs", "8f", 0.2186, 0.3808, 0.4209], ["Tc", "8f", 0.135, 0.2166, 0.0749], ["Tc", "8f", 0.1458, 0.2058, 0.8931], ["Tc", "8f", 0.1534, 0.3385, 0.9767], ["Se", "4e", 0, 0.8623, 0.25], ["Se", "8f", 0.0064, 0.4609, 0.9307], ["Se", "8f", 0.0484, 0.1812, 0.3338], ["Se", "8f", 0.0515, 0.2608, 0.5549], ["Se", "8f", 0.1316, 0.0895, 0.9938], ["Se", "8f", 0.1448, 0.3433, 0.1526], ["Se", "8f", 0.1666, 0.3225, 0.8023]], "relaxed_in": "r²SCAN+rVV10", "starting_structure": "a calculated one from the Open Quantum Materials Database"}, "values": {"r²SCAN_gap_without_the_coupling_eV": 1.1, "r²SCAN_gap_with_the_coupling_eV": 1.08, "valence_top_at": "zone-boundary point k = (0, 1, 0)", "conduction_bottom_at": "zone-boundary point k = (0, 1, 0)", "valence_spin_splitting_meV": 0, "valence_spin_splitting_coefficient_α_eV_Å": 0, "conduction_spin_splitting_meV": 0, "conduction_spin_splitting_coefficient_α_eV_Å": 0}, "ground_state": {"method": "r²SCAN+rVV10", "program": "dft", "energy_above_hull_meV_per_atom": 0, "magnetic_order": "none"}, "notes_on_the_results": {"notes": ["Without the coupling, neither edge is a threefold level that lies clear of the other bands, so no split-off energy is given.", "The remaining notes are on the crystal's structure and ground state.", "At its size, the gap in r²SCAN+rVV10 is typically 20 to 40% too narrow, by our tests, and can be under half the real one."]}, "run_times": {"this_property": ["r²SCAN single point, 2 runs (46 atoms): 9 s (8 k-points) and 25 s (30 k-points) on 16 vCPUs (AMD EPYC).", "r²SCAN single point with band energies, 3 runs (46 atoms, 8 k-points): from 48 s (bands at 29 k-points) to 83 s (bands at 51 k-points) on 16 vCPUs, summing to 3.1 min.", "r²SCAN+SOC single point with band energies (46 atoms, 8 k-points, with a search for the band edges over many further k-points): 2.7 min on 16 vCPUs (Intel Xeon).", "Together these used 1.7 vCPU-hours."]}}